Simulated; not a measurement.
{"formula": "HfFe3Ge2", "space_group": "P6_3/mmc", "property": "Bader charges", "method": {"name": "r²SCAN, with Bader's analysis of the density", "program": "our DFT code", "known_error": "In our tests on over 100 crystals, our DFT code's and VASP's mean charges of an element differed by 0.01 e in the median, and by about 0.3 e at most, in perchlorates, where our DFT code's match a calculation with all the electrons."}, "notes": ["Sites are numbered by element in the order of the structure's list, and are given only where an element's atoms differ by 0.05 e or more.", "A Bader charge is not an oxidation state: in a salt it's usually smaller, and in an alloy it also counts how the atoms share the space.", "Our own script averages the atoms' charges, and gives any maximum of the density on a bond between two like atoms of a non-metal or metalloid to those atoms.", "Electrons between the atoms, as in an electride, count as an atom's unless the density has a maximum there.", "The values leave out spin–orbit coupling.", "The remaining notes are on the crystal's structure and ground state.", "r²SCAN puts the magnetic metals Cr, Fe and Co too low in energy beside many of their compounds, so one that has been made can seem unstable, most of all where that element is among its competing phases.", "r²SCAN can give a metal moments that are too large, or that the real one lacks, and can choose the wrong order."], "values": {"mean_charges_e": {"Hf": 1.59, "Fe": 0.04, "Ge": -0.86}, "charges_of_unlike_sites_e": {"Fe1": 0.26, "Fe2": -0.06}, "mean_basin_volumes_Å3": {"Hf": 14.8, "Fe": 12.0, "Ge": 17.6}}, "structure": {"cell": {"a": 3.996, "c": 12.437}, "sites": [["Hf", "2b", 0, 0, 0.25], ["Fe", "2a", 0, 0, 0], ["Fe", "4f", "1/3", "2/3", 0.0764], ["Ge", "4f", "1/3", "2/3", 0.6226]], "relaxed_in": "r²SCAN", "starting_structure": "a calculated one from the Alexandria database"}, "ground_state": {"method": "r²SCAN", "program": "our DFT code", "energy_above_hull_meV_per_atom": 72, "magnetic_order": "antiferromagnetic"}, "run_times": {"this_property": ["Our DFT code, r²SCAN single point with Bader charges (12 atoms, 588 k-points, spin-polarised): 26 s on 16 vCPUs (AMD EPYC)."]}}